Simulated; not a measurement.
{"formula": "Y6Pd2Zn", "space_group": "Immm", "property": "Bader charges", "method": {"name": "r²SCAN, with Bader's analysis of the density", "program": "our DFT code", "known_error": "In our tests on over 100 crystals, our DFT code's and VASP's mean charges of an element differed by 0.01 e in the median, and by about 0.3 e at most, in perchlorates, where our DFT code's match a calculation with all the electrons."}, "notes": ["Sites are numbered by element in the order of the structure's list, and are given only where an element's atoms differ by 0.05 e or more.", "A Bader charge is not an oxidation state: in a salt it's usually smaller, and in an alloy it also counts how the atoms share the space.", "Our own script averages the atoms' charges, and gives any maximum of the density on a bond between two like atoms of a non-metal or metalloid to those atoms.", "Electrons between the atoms, as in an electride, count as an atom's unless the density has a maximum there."], "structure": {"cell": {"a": 9.446, "b": 9.756, "c": 10.209}, "sites": [["Y", "8l", 0, 0.3101, 0.2391], ["Y", "8m", 0.2005, 0, 0.1699], ["Y", "8n", 0.2825, 0.3225, 0], ["Pd", "4g", 0, 0.1582, 0], ["Pd", "4i", 0, 0, 0.367], ["Zn", "2b", 0, 0.5, 0.5], ["Zn", "2d", 0.5, 0, 0.5]], "relaxed_in": "r²SCAN", "starting_structure": "a calculated one from the Alexandria database"}, "values": {"mean_charges_e": {"Y": 1.11, "Pd": -2.2, "Zn": -2.24}, "charges_of_unlike_sites_e": {"Y1": 0.81, "Y2": 1.24, "Y3": 1.28, "Zn1": -2.45, "Zn2": -2.04}, "mean_basin_volumes_Å3": {"Y": 22.2, "Pd": 31.9, "Zn": 38.2}}, "ground_state": {"method": "r²SCAN", "program": "our DFT code", "energy_above_hull_meV_per_atom": 17, "magnetic_order": "none"}, "run_times": {"this_property": ["Our DFT code, r²SCAN single point with Bader charges (18 atoms, 192 k-points): 27 s on 16 vCPUs (AMD EPYC)."]}}